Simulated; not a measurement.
{"formula": "Eu3Zr(PO4)4", "space_group": "Cm", "property": "relaxed structure and formation energy", "method": {"name": "r²SCAN", "program": "dft", "known_error": "On oxides and halides in our tests, it missed measured formation enthalpies by 0.07 eV per atom and volumes by 1% on average. Its competing phases and elements may have used any of our builds. Put on one zero, their energies agreed within 0.13 meV per atom in nine of ten, but about one magnetic run in fifty ended in another state."}, "notes": ["A learned potential took the relaxation's first steps, and DFT finished it. No distortion of lower symmetry was looked for, except any that an order of spins or orbitals brings, so the crystal may be unstable against one.", "The hull is built from a list of measured and predicted phases of these elements, in the same method. Most of those were relaxed by a learned potential and then loosely by DFT, which in a few left the potential's cell as it was.", "In our tests the cohesive energies of 22 transition metals missed by 0.4 eV per atom on average, and a compound carries its elements' errors in proportion.", "The states at the Fermi level are averaged over about 0.1 eV.", "A label such as Eu1 counts that element's sites, in the structure's order.", "Our list of phases has no other structure of this formula, so none was compared.", "r²SCAN can make the volume of a compound of divalent Eu 5% too small. It also binds trivalent Eu too weakly, by about 0.6 eV for each Eu atom beyond its usual error, in our test against measurement.", "r²SCAN can choose the wrong magnetic order in a metal."], "caution": "Some of these results are doubtful; see the notes after them.", "structure": {"cell": {"a": 9.254, "b": 6.984, "c": 9.261, "beta": 97.87}, "sites": [["Eu", "2a", 0, 0, 0], ["Eu", "2a", 0.12, 0, 0.6247], ["Eu", "2a", 0.4949, 0, 0.5021], ["Zr", "2a", 0.6232, 0, 0.1229], ["P", "2a", 0.2526, 0, 0.2431], ["P", "2a", 0.3806, 0, 0.8824], ["P", "2a", 0.7417, 0, 0.7584], ["P", "2a", 0.8629, 0, 0.3668], ["O", "2a", 0.2191, 0, 0.896], ["O", "2a", 0.2402, 0, 0.4059], ["O", "2a", 0.3879, 0, 0.7194], ["O", "2a", 0.418, 0, 0.2286], ["O", "2a", 0.6936, 0, 0.3632], ["O", "2a", 0.7323, 0, 0.9266], ["O", "2a", 0.8632, 0, 0.1986], ["O", "2a", 0.906, 0, 0.7488], ["O", "4b", 0.1664, 0.3254, 0.6817], ["O", "4b", 0.1738, 0.1791, 0.1683], ["O", "4b", 0.4382, 0.3266, 0.443], ["O", "4b", 0.4673, 0.1666, 0.9667]], "relaxed_in": "r²SCAN", "before_relaxation": {"source": "a guess, made by putting other elements into another crystal's structure, and relaxing or resizing it with learned potentials", "space_group": "Cm", "cell": {"a": 9.24, "b": 6.989, "c": 9.244, "beta": 98.16}, "sites": [["Eu", "2a", 0, 0, 0], ["Eu", "2a", 0.1205, 0, 0.6252], ["Eu", "2a", 0.4953, 0, 0.5019], ["Zr", "2a", 0.6233, 0, 0.123], ["P", "2a", 0.2529, 0, 0.2427], ["P", "2a", 0.3799, 0, 0.8824], ["P", "2a", 0.7415, 0, 0.7598], ["P", "2a", 0.864, 0, 0.3675], ["O", "2a", 0.218, 0, 0.8954], ["O", "2a", 0.2403, 0, 0.4048], ["O", "2a", 0.3875, 0, 0.7193], ["O", "2a", 0.418, 0, 0.2283], ["O", "2a", 0.6953, 0, 0.3634], ["O", "2a", 0.7323, 0, 0.9273], ["O", "2a", 0.8652, 0, 0.1992], ["O", "2a", 0.9064, 0, 0.7507], ["O", "4b", 0.1669, 0.3256, 0.6824], ["O", "4b", 0.1739, 0.1788, 0.1676], ["O", "4b", 0.4393, 0.3268, 0.4439], ["O", "4b", 0.4663, 0.1669, 0.9666]]}}, "values": {"formation_energy_eV_per_atom": -3.044, "energy_above_hull_meV_per_atom": 0, "cohesive_energy_eV_per_atom": 6.01, "band_gap_eV": 0.0, "states_at_fermi_level_per_eV_per_atom": 0.58, "unenhanced_sommerfeld_coefficient_mJ_per_K2_per_mol_of_atoms": 1.37, "density_g_per_cm3": 5.19, "volume_Å3_per_atom": 12.35, "magnetic_order": "ferromagnetic", "kind_of_order_is_decided_in_this_method": false, "net_moment_μB_per_formula_unit": 19.0, "dimensions_of_bonding": 3, "is_polar": true, "nearest_neighbours_Å": {"P–O": 1.52, "Zr–O": 2.2, "Eu–O": 2.36}, "neighbours": {"Eu1": "8 O at 2.36 to 2.48 Å", "Eu2": "8 O at 2.36 to 2.55 Å", "Eu3": "8 O at 2.36 to 2.54 Å [distorted EuO₈ triangular dodecahedron]", "Zr": "8 O at 2.20 to 2.32 Å [ZrO₈ triangular dodecahedron]", "P1, P2, P3 and P4": "4 O at 1.52 to 1.57 Å", "O1, O2, O3, O8, O9 and O11": "1 P at 1.52 to 1.54 Å and 2 Eu at 2.36 to 2.55 Å", "O4, O5, O6, O7, O10 and O12": "1 P at 1.56 to 1.57 Å, 1 Zr at 2.20 to 2.32 Å and 1 Eu at 2.36 to 2.54 Å"}, "shortest_distances_of_other_pairs_Å": {"Eu–Eu": 3.79, "Eu–Zr": 3.8}, "lowest_mixture_of_other_formulas": [{"formula": "EuPO4", "space_group": "P2_1/c", "share_of_atoms": 0.375, "formation_energy_eV_per_atom": -2.972, "structure_is_from": "the Materials Project"}, {"formula": "EuZr4(PO4)6", "space_group": "R-3", "share_of_atoms": 0.365, "formation_energy_eV_per_atom": -3.018, "structure_is_by_analogy": true}, {"formula": "Eu5(PO4)4", "space_group": "P-1", "share_of_atoms": 0.26, "formation_energy_eV_per_atom": -3.07, "structure_is_by_analogy": true}], "energy_above_that_mixture_meV_per_atom": -29}, "notes_on_the_results": {"notes": ["Through its 8 O, Eu1 shares edges with 1 Eu, 3 Zr and 2 P, and corners with 4 P. Through its 8 O, Eu2 shares edges with 4 Eu and 2 P, and corners with 4 P. Through its 8 O, Eu3 shares edges with 3 Eu, 1 Zr and 2 P, and corners with 4 P. Through its 8 O, Zr shares edges with 4 Eu and 2 P, and corners with 4 P. Through its 4 O, P1 shares edges with 2 Eu, and corners with 1 Eu and 3 Zr. Through their 4 O, P2 and P4 each share edges with 1 Eu and 1 Zr, and corners with 4 Eu. Through its 4 O, P3 shares edges with 2 Eu, and corners with 3 Eu and 1 Zr.", "The formation energy is relative to distorted bcc Eu (antiferromagnetic in r²SCAN), ω-Zr (lower in r²SCAN than its usual form), black P (measured enthalpies usually start from red P or else from white P, which lies higher) and O₂ molecules.", "The relaxed crystal is itself among the listed phases, one built by analogy with a form of Gd₃TbP₄O₁₆.", "Its Eu has a moment of about 6 μB, which marks it as trivalent, or nearly so. The real trivalent ion has no moment in its ground state, since its orbital moment, which is left out here, cancels its spin. r²SCAN also puts its one empty majority-spin 4f level at or just above the Fermi level, which closes any real gap or makes it far too narrow.", "The magnetic order is undecided, since the states that were compared may fill their orbitals differently.", "Any gap is under 0.05 eV. Its Fermi level lies less than 0.1 eV above a gap of about 0.5 eV, with 1 electron between them for every 24 atoms, and less than 0.1 eV below a gap of about 2.1 eV, with 2 holes between them for every 24 atoms. r²SCAN puts europium's filled 4f states too high, which often closes a gap, and then makes its magnetic order unreliable. In that functional the crystal's electrons nearly fill whole bands, so the real one may well be a semiconductor."]}, "run_times": {"relaxation_and_ground_state": ["The learned potential PET-OMat, first guess at the structure, which DFT may not use (24 atoms): 18 s on 4 vCPUs (Intel Xeon).", "r²SCAN single point (24 atoms, 32 k-points, spin-polarised): 6.5 min on 4 vCPUs (AMD EPYC).", "r²SCAN single point, 22 runs (spin-polarised): from 74 s (24 atoms, 75 k-points, light settings) to 68 min (48 atoms, 50 k-points, light settings) on 16 vCPUs, summing to 6.9 h.", "r²SCAN single point, 6 runs (48 atoms, spin-polarised): from 26 min (162 k-points) to 1.8 h (192 k-points) on 32 vCPUs, summing to 6.3 h.", "r²SCAN relaxation, with its SCF unconverged, 5 runs (spin-polarised): from 3.9 min (24 atoms, 128 k-points) to 16 min (48 atoms, 162 k-points) on 16 vCPUs, summing to 43 min.", "r²SCAN relaxation, with its SCF unconverged (48 atoms, 192 k-points, spin-polarised, 5 steps): 3.7 h on 32 vCPUs (Intel Xeon).", "r²SCAN relaxation, 6 runs (spin-polarised): from 36 min (24 atoms, 128 k-points, 8 steps) to 4.2 h (48 atoms, 192 k-points, 7 steps) on 32 vCPUs, summing to 11 h.", "r²SCAN single point, 8 runs (48 atoms, spin-polarised, light settings): from 42 s (48 k-points) to 4.1 min (64 k-points) on 16 vCPUs, summing to 16 min.", "r²SCAN single point, with its SCF unconverged, 3 runs (spin-polarised): from 8.1 min (48 atoms, 162 k-points) to 16 min (24 atoms, 288 k-points) on 16 vCPUs (AMD EPYC), summing to 41 min.", "r²SCAN single point with band energies, 5 runs (24 atoms, 288 k-points, spin-polarised): from 22 min (bands at 230 k-points) to 46 min (bands at 39 k-points) on 16 vCPUs, summing to 2.9 h.", "Together these used 855 vCPU-hours."]}}